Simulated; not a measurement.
{"formula": "TiGa2Al", "space_group": "I-4m2", "property": "plasma frequency and Fermi velocity", "method": {"name": "r²SCAN", "program": "The DFT code and BoltzTraP2 26.3.1", "known_error": "In our tests on 28 metals, its plasma frequencies missed the measured ones by 13% in the median and were mostly too high, most of all in the magnets Fe and FeSn, at 1.7 and 2.6 times the measured."}, "notes": ["BoltzTraP2 interpolated the bands from 330 irreducible k-points. The sums over the Fermi surface are at 300 K, without spin–orbit coupling. The plasma frequency is Drude's, unscreened. All electrons are taken to have one mean free path λ, which isn't calculated. Correlations that make electrons heavier are left out."], "values": {"plasma_frequency_eV": 4.72, "rms_fermi_velocity_1e5_m_per_s": 6.24, "resistivity_times_mean_free_path_1e-16_ohm_m2": 14.3, "lowest_plasma_frequency_eV": 4.35, "highest_plasma_frequency_eV": 4.89, "resistivity_times_mean_free_path_along_best_axis_1e-16_ohm_m2": 13.7, "resistivity_times_mean_free_path_along_worst_axis_1e-16_ohm_m2": 15.6}, "structure": {"cell": {"a": 3.765, "c": 8.726}, "sites": [["Ti", "2a", 0, 0, 0], ["Ga", "2b", 0, 0, 0.5], ["Ga", "2c", 0, 0.5, 0.25], ["Al", "2d", 0, 0.5, 0.75]], "relaxed_in": "r²SCAN", "starting_structure": "a calculated one from the Open Quantum Materials Database"}, "ground_state": {"method": "r²SCAN", "program": "dft", "energy_above_hull_meV_per_atom": 0, "magnetic_order": "none"}, "notes_on_the_results": {"notes": ["The plasma frequency is 4.89 eV in the ab plane and 4.35 along c, with a root mean square of 4.72. On their own k-mesh, these sums have 0.34 states per eV and atom at the Fermi level.", "The resistivity times λ is 13.7 × 10⁻¹⁶ Ω m² in the ab plane and 15.6 along c, with a harmonic mean of 14.3."]}, "run_times": {"this_property": ["r²SCAN single point with band energies, 3 runs (4 atoms, 864 k-points): from 9 s (bands at 114 k-points) to 12 s (bands at 330 k-points) on 4 vCPUs (AMD EPYC), summing to 31 s.", "BoltzTraP2, band interpolation and Boltzmann transport, 2 runs (4 atoms, 3 bands): 5 s (114 irreducible k-points) and 6 s (330 irreducible k-points) on 4 vCPUs (AMD EPYC).", "Together these used 2.8 vCPU-minutes."]}}